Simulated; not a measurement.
{"formula": "C12H20AuF6N4Sb", "space_group": "P-1", "property": "Mössbauer parameters", "of": {"nucleus": "121Sb"}, "method": {"name": "r²SCAN+rVV10", "program": "dft", "known_error": "In our tests its isomer shifts missed 16 measured ones by 0.5 mm/s on average, and its quadrupole couplings missed 83 measured ones of various elements, three of them Sb's, by 10% in the median."}, "notes": ["The parameters are for atoms at rest. Velocities are for the γ ray of 37.13 keV. The coupling is eQVzz, for the ground level's tabulated quadrupole moment Q of −543 mb (Stone, IAEA, INDC(NDS)-0833, 2021).", "The isomer shift is against InSb, from the density at the nucleus by a straight line that is fitted to the measured shifts of 16 sites. In our tests that line put InSb itself at +0.47 mm/s, and not at zero. How well it ranks similar crystals hasn't been tested.", "Spin–orbit coupling is left out, which can move the gradients at and beside Au and Sb. In our tests it moved some heavy elements' by next to nothing, and Bi's in Bi₂Se₃ by over half.", "The remaining notes are on the crystal's structure and ground state.", "In a crystal of molecules, the gap in r²SCAN+rVV10 was typically 35 to 45% narrower than by G₀W₀ in our tests."], "structure": {"cell": {"a": 7.155, "b": 7.652, "c": 8.169, "alpha": 87.02, "beta": 82.48, "gamma": 70.91}, "sites": [["N", "2i", 0.1162, 0.7337, 0.9339], ["N", "2i", 0.2014, 0.5958, 0.0399], ["H", "2i", 0.0373, 0.287, 0.4081], ["H", "2i", 0.0004, 0.9115, 0.6636], ["H", "2i", 0.2569, 0.502, 0.2758], ["H", "2i", 0.0346, 0.6934, 0.2643], ["H", "2i", 0.193, 0.7519, 0.5364], ["H", "2i", 0.3095, 0.3742, 0.6946], ["H", "2i", 0.2889, 0.2076, 0.1226], ["H", "2i", 0.2718, 0.7268, 0.2302], ["H", "2i", 0.5043, 0.2723, 0.1134], ["H", "2i", 0.5337, 0.845, 1.0547], ["Au", "1a", 0, 0, 0], ["Sb", "1f", 0.5, 0, 0.5], ["C", "2i", 0.0719, 0.7655, 0.6362], ["C", "2i", 0.1496, 0.6586, 0.7832], ["C", "2i", 0.1901, 0.6324, 0.2134], ["C", "2i", 0.2588, 0.4714, 0.7943], ["C", "2i", 0.2891, 0.4349, 0.9584], ["C", "2i", 0.393, 0.2586, 0.0399], ["F", "2i", 0.2642, 0.0644, 0.6506], ["F", "2i", 0.3634, 0.9471, 0.3351], ["F", "2i", 0.4341, 0.2502, 0.4278]], "relaxed_in": "r²SCAN+rVV10", "starting_structure": "a measured one from the Crystallography Open Database"}, "values": {"sites": {"Sb": {"isomer_shift_mm_per_s": 9.89, "quadrupole_coupling_mm_per_s": 0.69, "Vzz_1e21_V_per_m2": -1.56, "asymmetry": 0.18, "Vzz_axis": "at 27° to its shortest bond (to F)"}}}, "ground_state": {"method": "r²SCAN+rVV10", "program": "dft", "energy_above_hull_meV_per_atom": 200, "magnetic_order": "none"}, "notes_on_the_results": {"notes": ["By Löwdin's projections, Sb's valence shell holds 0.88 s and 1.47 p electrons, of which the p orbital along the axis of Vzz holds 0.49 electrons, and the two across it 0.49 each on average. These counts move charge from anions to cations, so they compare only between sites with like neighbours, and to about 0.03 electron. In our tests an imbalance of under 0.2 electron followed the gradient poorly. In a few test crystals an s electron was worth about −19 mm/s of shift, and a p electron +1.", "The remaining notes are on the crystal's structure and ground state.", "Its volume ends 10% smaller than in the measured structure from which it began. The calculation leaves out thermal and zero-point expansion."]}, "run_times": {"this_property": ["r²SCAN+rVV10 single point with electric field gradients (44 atoms, 120 k-points): 23 s on 16 vCPUs (AMD EPYC).", "r²SCAN+rVV10 single point (44 atoms, 120 k-points): 22 s on 16 vCPUs (AMD EPYC).", "Together these used 12 vCPU-minutes."]}}